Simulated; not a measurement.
{"formula": "PbPdF4", "space_group": "I4/mcm", "property": "electronic permittivity and Born charges", "method": {"name": "HSE06 perturbation theory, with the ions held, on the structure from r²SCAN", "program": "dft", "known_error": "In our tests of HSE06 on 19 crystals without moments, the electronic permittivity was typically 2% from the measured one, and at worst 35% too low."}, "notes": ["The indices and the reflectance, at normal incidence, hold well below the gap and above the vibrations, and the polarisability is by Clausius and Mossotti's relation. A single permittivity is a mean over directions, and the single index and the reflectance follow from the mean electronic permittivity. The principal indices are listed lowest first, and the birefringence is their spread.", "Tensors have x along a and y in the plane of a and b, and a Born tensor is that of the atom at its site's listed position, with a row for each direction of the field.", "The structure's stability wasn't tested in HSE06.", "The values leave out spin–orbit coupling.", "The remaining notes are on the crystal's structure and ground state.", "Without spin–orbit coupling, the gap in r²SCAN of a compound of Pb, Bi or Po can be far wider than the real one, as it is in PbTe and Bi₂Te₃.", "With spin–orbit coupling a gap in r²SCAN is usually too narrow, so it needn't be nearer the real one than the gap without."], "caution": "Some of these results are doubtful; see the notes after them.", "values": {"electronic_permittivity": 3.09, "refractive_index": 1.76, "principal_refractive_indices": [1.742, 1.742, 1.787], "birefringence": 0.046, "reflectance_below_the_gap": 0.075, "electronic_polarisability_Å3_per_formula_unit": 9.18, "electronic_permittivity_tensor": [[3.03, 0, 0], [0, 3.03, 0], [0, 0, 3.19]], "born_charges_e": [{"site": "Pb", "mean": 3.31, "tensor": [[3.54, 0, 0], [0, 3.54, 0], [0, 0, 2.87]]}, {"site": "Pd", "mean": 1.99, "tensor": [[1.6, 1.04, 0], [1.04, 1.6, 0], [0, 0, 2.78]]}, {"site": "F", "mean": -1.33, "tensor": [[-1.28, 0.09, -0.52], [0.09, -1.28, -0.52], [-0.55, -0.55, -1.41]]}]}, "structure": {"cell": {"a": 5.897, "c": 10.783}, "sites": [["Pb", "4a", 0, 0, 0.25], ["Pd", "4d", 0, 0.5, 0], ["F", "16l", 0.1686, 0.6686, 0.1301]], "relaxed_in": "r²SCAN", "starting_structure": "a calculated one from the Materials Project"}, "ground_state": {"method": "r²SCAN", "program": "dft", "energy_above_hull_meV_per_atom": 0, "magnetic_order": "none"}, "notes_on_the_results": {"notes": ["Where the gap without exact exchange is narrow or closed, as it is here, HSE06's electronic permittivity can be far off. In our test on PbS, as HSE06 relaxed it, it was 24% too low."]}, "run_times": {"this_property": ["HSE06 single point (12 atoms, 3×3×3 k-mesh): 15 s on 16 vCPUs (Intel Xeon).", "HSE06 DFPT permittivity and Born charges with their ground state (12 atoms, 3×3×3 k-mesh, further k-points of its own for the field's response): 64 s on 16 vCPUs (Intel Xeon).", "Together these used 21 vCPU-minutes."]}}